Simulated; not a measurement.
{"formula": "Mg3Cr2Al18", "space_group": "Fd-3m", "property": "pair of antisites", "of": {"defect": "Al and Mg on each other's sites", "charge": 0}, "method": {"name": "r²SCAN supercell, relaxed in a fixed cell", "program": "dft", "known_error": "It wasn't checked against measurement; in our tests larger cells changed it by up to 0.52 eV, and may change it by more where the two atoms aren't neighbours or leave their sites."}, "notes": ["Two nearby atoms of unlike elements, from among Al, Cr and Mg, were exchanged in a ferromagnetic supercell of 92 atoms that repeats every 10.2 Å, and all atoms were relaxed in the fixed cell.", "An element's sites are numbered in the order in which the structure lists them.", "The remaining notes are on the crystal's structure and ground state.", "r²SCAN can give a metal moments that are too large, or that the real one lacks, and can choose the wrong order."], "values": {"energy_to_exchange_two_nearby_atoms_eV": 0.7}, "structure": {"origin_choice": 2, "cell": {"a": 14.408}, "sites": [["Mg", "8a", 0.125, 0.125, 0.125], ["Mg", "16c", 0, 0, 0], ["Cr", "16d", 0.5, 0.5, 0.5], ["Al", "48f", 0.4879, 0.125, 0.125], ["Al", "96g", 0.058, 0.058, 0.3263]], "relaxed_in": "r²SCAN", "starting_structure": "a calculated one from the Materials Project"}, "ground_state": {"method": "r²SCAN", "program": "dft", "energy_above_hull_meV_per_atom": 0, "magnetic_order": "ferromagnetic"}, "notes_on_the_results": {"notes": ["The cheapest pair is Al2–Mg2 (3.09 Å), whose exchange takes 0.70 eV.", "The mean distance to the atoms that were nearest to each site goes from 2.78 to 2.84 Å with Mg on Al2's site (1 Cr and 8 Al, which end at 2.74 to 2.97 Å) and from 3.10 to 3.08 Å with Al on Mg2's site (3 Mg and 11 Al, which end at 3.00 to 3.19 Å).", "It changes the crystal's net moment by +0.25 μB.", "A learned potential (PET-OMat) gave DFT its first guesses, and found no other low minimum by pushing the atoms around this pair, leaving aside any in which it goes back. Also relaxed: Al2–Mg1 (3.21 Å), 0.09 eV higher; Al1–Mg2 (4.27 Å), 0.37 eV higher; Al1–Mg1 (5.35 Å), 0.43 eV higher; Al1–Mg1 (5.23 Å), 0.43 eV higher. Part of that comparison is only on the relaxation's coarser k-points. Further pairs were relaxed only with that potential, which puts Al2–Cr (2.77 Å), Al1–Cr (2.55 Å), Cr–Mg2 (5.09 Å) and Cr–Mg1 (5.97 Å) higher, though it can misrank them."]}, "run_times": {"this_property": ["The learned potential PET-OMat, relaxations of a supercell with an antisite pair (92 atoms, 9 defect positions): 39 s on 16 vCPUs (Intel Xeon).", "r²SCAN relaxation in a fixed cell, 6 runs (92 atoms, 18 k-points, spin-polarised): from 87 s (4 steps) to 2.2 min (5 steps) on 16 vCPUs (AMD EPYC), summing to 12 min.", "r²SCAN single point, 4 runs (spin-polarised): from 17 s (46 atoms, 36 k-points) to 7.1 min (92 atoms, 96 k-points) on 16 vCPUs (AMD EPYC), summing to 12 min.", "Together these used 6.6 vCPU-hours.", "Its runs, timed or not, include those on the perfect crystal."]}}